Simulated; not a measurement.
{"formula": "AuF4", "space_group": "Fdd2", "property": "band gap", "method": {"name": "HSE06, without phonons or spin–orbit coupling, but for the values that name the coupling", "program": "dft", "known_error": "We have no test on such magnets, and in our tests on 44 magnetic insulators of 3d metals HSE06 missed the measured gap by 0.7 eV on average."}, "notes": ["Whether the gap is direct is judged in the zone of the magnetic cell, which is twice as large as the crystal's primitive cell and folds its bands.", "That is with the moments along c, and is only an estimate, since a magnet's band edges may be other states in the two methods.", "The remaining notes are on the crystal's structure and ground state.", "r²SCAN can choose the wrong magnetic order, or give one to a crystal that really has none."], "caution": "The crystal's structure or ground state is in some doubt; see the notes after the results.", "structure": {"cell": {"a": 9.63, "b": 10.308, "c": 5.6}, "sites": [["Au", "8a", 0, 0, 0], ["F", "16b", 0.115, 0.0765, 0.2564], ["F", "16b", 0.116, 0.0756, 0.7658]], "relaxed_in": "r²SCAN", "starting_structure": "a calculated one from the Alexandria database"}, "values": {"band_gap_eV": 1.97, "gap_type": "indirect", "least_direct_gap_eV": 2.09, "band_gap_with_spin_orbit_eV": 1.9, "sizes_of_the_largest_moments_within_atomic_spheres_μB": {"Au": 0.4, "F": 0.16}}, "ground_state": {"method": "r²SCAN", "program": "dft", "energy_above_hull_meV_per_atom": 39, "band_gap_eV": 0.64, "band_gap_with_spin_orbit_eV": 0.58, "magnetic_order": "antiferromagnetic"}, "notes_on_the_results": {"notes": ["The gap with spin–orbit coupling is HSE06's, less the 0.07 eV that the coupling takes from the gap in r²SCAN on this structure.", "The remaining notes are on the crystal's structure and ground state.", "In its magnetic order, a distortion strains the crystal by up to 0.2% and shifts atoms by up to 0.01 Å, which is averaged out in the structure that is given."]}, "run_times": {"this_property": ["HSE06 single point with band energies (20 atoms, 32 k-points, bands at 6 k-points, spin-polarised): 1.7 min on 16 vCPUs (AMD EPYC)."]}}